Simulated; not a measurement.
{"formula": "Sr2TiO4", "space_group": "I4/mmm", "property": "point defect", "of": {"defect": "interstitial O"}, "method": {"name": "HSE06 supercell at one k-point, with the atoms held where r²SCAN left them after a search in PBEsol, and corrected for its size", "program": "VASP 6.6.1, with our DFT code for the band gap and the permittivities, and pydefect 0.10.1 for the correction", "known_error": "This sort of defect wasn't checked systematically, but donors' levels deeper than 0.1 eV were 0.3 eV from measured ones on average, and anion vacancies' 0.5 eV."}, "notes": ["Charges from +2 to −2 were calculated, in a supercell of 63 atoms whose images lie 10.4 Å apart. There, at one mean-value k-point, away from Γ, VASP relaxed 16 defect structures with PBEsol, and then, with r²SCAN, the best at each charge that the defect held. A relaxation stops, often at its first step in the second functional, once it is predicted to gain under 4 meV more in the first or 8 meV in the second, and that gain is counted. One that runs out of steps may have up to 50 meV left. The size correction (after Kumagai and Oba) uses a static permittivity of 19 to 80 by axis.", "Each charge's spin was chosen in PBEsol, at a k-point that splits degenerate levels, so a higher one may be the true one. Only its likeliest places were calculated, so a lower one may have been missed. Only the nearest neighbours are listed, so longer bonds may be left out.", "In such a compound of Ti, HSE06's gap may be too wide as well as too narrow, and the levels' depths err with it.", "The remaining notes are on the crystal's structure and ground state.", "The gap in r²SCAN is typically 20 to 30% too narrow, by our tests."], "caution": "Some of these results are doubtful; see the notes after them.", "structure": {"cell": {"a": 3.889, "c": 12.584}, "sites": [["Sr", "4e", 0, 0, 0.3547], ["Ti", "2a", 0, 0, 0], ["O", "4c", 0, 0.5, 0], ["O", "4e", 0, 0, 0.1579]], "relaxed_in": "r²SCAN", "starting_structure": "a measured one from the Crystallography Open Database"}, "values": {"host_band_gap_eV": 3.52, "stable_charges": [1, 0, -2], "transition_levels": [{"charges": "+1/0", "above_valence_band_eV": 0.78, "below_conduction_band_eV": 2.74}, {"charges": "0/-2", "above_valence_band_eV": 2.58, "below_conduction_band_eV": 0.93}]}, "ground_state": {"method": "r²SCAN", "program": "our DFT code", "energy_above_hull_meV_per_atom": 0, "magnetic_order": "none"}, "notes_on_the_results": {"notes": ["VASP then ran HSE06 on four of the defect's structures and on the perfect cell, with the atoms held. Those are the states that were stable in r²SCAN or might become so, and the hybrid hasn't tested any other charge. The valence-band top is the perfect cell's highest level, moved by r²SCAN's step from its k-point to the true top, and the gap of 3.5 eV is HSE06's by our DFT code.", "As the Fermi level rises through the gap, the defect's charge goes from +1 to 0, then −2. (+1/0) lies 0.78 eV above the valence-band top and 2.74 eV below the conduction-band bottom. (0/−2) lies 2.58 eV above the valence-band top and 0.93 eV below the conduction-band bottom. It takes more than one electron at once (negative U), and there the charge −1 lies 0.39 eV higher.", "Counting from the valence-band top, the study from r²SCAN's energies, in the same gap, has (+1/0) at 0.93 eV; (0/−2) at 2.45 eV.", "At a charge of −2, it has 4 Sr at 2.29 Å and 4 O at 2.66 Å. At a charge of 0, it has 1 O at 1.49 Å. At a charge of +1, with one unpaired electron and 81% of the atoms' spin on two O, it has 1 O at 1.37 Å.", "At a charge of +1, HSE06 leaves a force of 1.7 eV/Å, net of any in the perfect cell, on an atom, so that state might gain up to some tenths of an eV by relaxing.", "The remaining notes are on the crystal's structure and ground state.", "Learned potentials relaxed some other structures of this formula and put them higher, and DFT didn't calculate them, so one may still be lower."]}, "run_times": {"this_property": ["Our DFT code, r²SCAN single point (7 atoms, 100 k-points): 4 s on 4 vCPUs (Intel Xeon 6975P-C).", "Our DFT code, HSE06 single point with band energies (7 atoms, 147 k-points, bands at 4 k-points): 29 s on 16 vCPUs (AMD EPYC).", "Our DFT code, r²SCAN single point with band energies (7 atoms, 243 k-points, bands at 4 k-points): 5 s on 4 vCPUs (AMD EPYC).", "Our DFT code, r²SCAN DFPT Γ-point phonons, permittivity and Born charges with their ground state (7 atoms, 147 k-points, further k-points of its own for the field's response): 22 s on 4 vCPUs (Intel Xeon 6975P-C).", "pydefect, finite-size charge corrections, 18 runs: 2 to 3 s each on 4 vCPUs (AMD EPYC), summing to 40 s.", "Its runs, timed or not, include those on the perfect crystal, and the semilocal search for the defect's structures."]}}